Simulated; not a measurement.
{"subject": "A step of wet etching: the Si–Si bond of SiF₂–Si on an edge of a ten-atom cage cut from silicon and capped with H, as on a (100) face, attacked in water by HF₂⁻, with 3 further water molecules", "context": "The cluster is a free molecule that stands for one site of silicon, with no lattice to hold it. The etchant is met in buffered and dilute HF. Clusters and etchants are crossed systematically, so this needn't be a workable etch, and one step's rate isn't a film's etch rate.", "cluster_smiles": "F[Si:1]1(F)[SiH]2[SiH2][SiH]3[SiH2][SiH]([SiH2]2)[SiH2][SiH:2]1[SiH2]3", "etchant_smiles": "[F-:3].F", "numbered_atoms": "1 is the centre, 2 leaves it, and 3 or an atom like it attacks. Protons on N, O, S and halogens are free to move, so the names are of the starting forms.", "total_charge": -1, "method": {"search": "A learned potential (OrbMol-v2), with a correction for the solvent that we fitted to DFT, searched at random for the complexes, intermediates and saddles, with protons passing directly or by way of the other molecules. It kept only paths on which the named etchant breaks the named bond, though a water may bind the centre too, and which leave the cluster's other bonds whole. So an attack by another of the molecules, on another bond or on a capping group may be faster. Most of that search ran on a quicker network that we taught to copy the potential, which then refined the lowest. All structures are closed shells, so no path by way of radicals, or of the solid's own electrons and holes, was searched.", "structures_and_vibrations": "B3LYP-D4 in PySCF, in a C-PCM continuum of water with SMD's radii (but at least 2 Å for metals), then converged the lowest candidates, followed each saddle downhill to both its ends by relaxations in short steps, and gave the vibrations, by differences of its forces. Its basis is def2-SVP on H to F, and def2-TZVP on heavier atoms without the main groups' f functions, with diffuse functions on N, chalcogens and halogens. Every structure, vibration and energy here is from DFT or beyond. ", "energies": "Final energies are single points by PySCF, in the def2-TZVPD basis with density fitting, in SMD's continuum of water at 25 °C, with SMD18's radii for Br and I and at least 2 Å for each metal. Elements past Kr have def2's scalar-relativistic core potentials, and there is no other relativity, no spin–orbit coupling and no counterpoise correction. The second continuum is C-PCM, with 1.2 times the van der Waals radii (1.32 Å for H, and at least 2.4 Å for metals) and no surface tensions. The values in a vacuum are on the same structures. There most ions with two or more negative charges don't bind their last electrons, which only the basis holds in. CCSD(T) is a composite estimate of its basis limit in a vacuum, with ωB97M-V's solvation energy added: Hartree–Fock in quadruple zeta, MP2's correlation extrapolated from triple and quadruple zeta (both by PySCF), and Psi4's DLPNO-CCSD(T) less its local MP2 in triple zeta, with its normal cut-offs, but for a tight one on pairs and looser ones on triples. The bases are jun-cc-pV(n+d)Z for H, B to F and Al to Cl, cc-pwCVnZ for the d block, and aug-cc-pwCVnZ less its highest diffuse shell for the heavier p block, with core potentials from Cu on. The d block's outer cores and the heavier p block's d shells are correlated, and other cores are frozen. On 14 small reactions of ours, the local approximation was 0.014 eV (0.6% of their mean size) from canonical CCSD(T) on average, and at most 0.04 eV (3%), and bound every complex a little too weakly.", "charges_and_bond_orders": "Charges, Wiberg's bond orders (both in intrinsic atomic orbitals) and frontier levels are ωB97M-V's in SMD. Atoms are numbered by their lines in that point's own structure, and angles are in degrees.", "free_energies": "A free energy adds to each method's energy the zero-point and thermal terms of a rigid rotor and harmonic oscillator, with Grimme's free-rotor entropy for soft modes, at 1 mol/L. Each state is the lowest arrangement that was found for it, with no symmetry number or entropy of conformers, so values are for one bond. Changes of conformer and of hydrogen bonds, the moves of protons away from an intermediate's centre or within the reactants' and products' complexes, and a metal's uptake of water are all taken to be fast.", "barriers_and_rates": "The barrier is the largest rise in free energy along the path, from the separate reactants, their complex, or any intermediate that is reached before that rise's top. B3LYP-D4, with estimated thermal terms, judges which minima off the path are so reached. But where such a minimum seemed deep enough to raise the barrier, and its way in lay within about 30 kJ/mol of that top, ωB97M-V at 25 °C settles it for all methods. Every method's barrier is along the path that is lowest by ωB97M-V, which needn't be its own lowest. Rates are Eyring's, with no tunnelling or recrossing. The continuum is that of pure water at 25 °C at every temperature, which is a rough stand-in for a hot or concentrated bath, and its own entropy is counted in the energy. Bringing molecules together costs a gas's entropy here, so a barrier from the separate reactants probably grows too fast with temperature, by roughly 15 kJ/mol in 100 K, and these rates give no reliable activation energy."}, "known_errors": "These calculations missed their check against measurements, in every method. On 31 measured rates of molecules in water, ωB97M-V's barriers are 13 kJ/mol (17%) off on average, which is over a hundredfold in rate. It orders 49 of 53 clearly different pairs of molecules' rates rightly, but its differences are about as far off as the measured ones are large. Against 19 etch rates of Si, Ge and their compounds, each taken as one site's barrier, it's 27 kJ/mol (30%) off, and orders only 16 of 21 clear pairs rightly, so it doesn't predict selectivities. Its 22 activation energies are 30 kJ/mol (51%) too low on average. No molecule tested an oxidation, fluoride's attack on Si, or any bond of Si or Ge but Si–O, and nothing tested HfO₂, ZrO₂, a low-k film or any III–V compound but AlN. For Si–Si and Si–H bonds, ωB97M-V's barriers are 4 kJ/mol (5%) off on average against five etch rates of silicon, in baths with no oxidant. In our own tests, three new searches in place of the one, with an earlier and less thorough way of following them up, moved 102 barriers by 4 kJ/mol (6%) on average, 13 of them by over 10, and by at most 26. Converging and vibrating the structures again in a triple-zeta basis on every atom moved 21 smaller cases' barriers by 1.2 kJ/mol (1.4%) on average, and by at most 4. The forces leave out the grid's response. Adding it, on a finer grid, moved 34 structures' free energies by 0.3 kJ/mol on average (0.4% of a typical barrier), and by at most 3.", "separate_reactants": {"about": "The zero of every level is the cluster alone at 1 mol/L, and the etchant together with its waters at 1 mol/L, each in the continuum. The etchant's waters are arranged as in a further search, for forms with fewer hydrogen bonds, whose softer vibrations lower the free energy. ", "cluster": {"centre": "Si2", "centre's_charge": 1.21, "centre's_neighbours": [{"atoms": "Si2–Si11", "group": "SiH(Si)(Si), which leaves", "length_ang": 2.346, "bond_order": 0.93, "charge": -0.04}, {"atoms": "Si2–F1", "group": "F", "length_ang": 1.63, "bond_order": 0.63, "charge": -0.58, "hydrogen_bonds_accepted": 0, "angle_from_the_leaving_atom": 110}, {"atoms": "Si2–F3", "group": "F", "length_ang": 1.63, "bond_order": 0.63, "charge": -0.58, "hydrogen_bonds_accepted": 0, "angle_from_the_leaving_atom": 110}, {"atoms": "Si2–Si4", "group": "SiH(Si)(Si)", "length_ang": 2.348, "bond_order": 0.93, "charge": -0.04, "angle_from_the_leaving_atom": 115}], "highest_filled_eV": -9.272, "lowest_empty_eV": 0.209}, "etchant_with_its_waters": {"molecules": "HF₂⁻ + 3 H₂O", "highest_filled_eV": -11.33, "imaginary_modes_counted_as_real_per_cm": ["52i"]}}, "mechanism": "associative: the centre takes a new group, and the bond breaks afterwards", "lowest_path_found": [{"point": "the reactants' complex", "molecules": "Si₁₀H₁₄F₂ + HF₂⁻ + 3 H₂O", "free_energy_at_25_C_kJ_per_mol": {"ωB97M-V": 29.9, "PBE0-D3(BJ)": 41.7, "r²SCAN-D4": 29.4, "LC-ωPBE-D3(BJ)": 41.0, "ωB97M-V in C-PCM": 32.0}, "energy_without_thermal_terms_by_ωB97M-V_kJ_per_mol": -41.7, "centre": "Si2", "centre's_charge": 1.19, "centre's_neighbours": [{"atoms": "Si2–Si11", "group": "SiH(Si)(Si), which leaves", "length_ang": 2.347, "bond_order": 0.93, "charge": -0.01}, {"atoms": "Si2–F1", "group": "F", "length_ang": 1.655, "bond_order": 0.57, "charge": -0.6, "hydrogen_bonds_accepted": 0, "angle_from_the_leaving_atom": 102}, {"atoms": "Si2–F3", "group": "F", "length_ang": 1.631, "bond_order": 0.62, "charge": -0.56, "hydrogen_bonds_accepted": 1, "angle_from_the_leaving_atom": 118}, {"atoms": "Si2–Si4", "group": "SiH(Si)(Si)", "length_ang": 2.348, "bond_order": 0.93, "charge": -0.01, "angle_from_the_leaving_atom": 115}]}, {"point": "saddle 1", "what": "Between the two ends of its descents, Si2–F13 forms.", "unstable_mode_per_cm": "102i", "that_mode_mostly_changes": ["Si2–F13"], "free_energy_at_25_C_kJ_per_mol": {"ωB97M-V": 31.8, "PBE0-D3(BJ)": 44.8, "r²SCAN-D4": 33.1, "LC-ωPBE-D3(BJ)": 43.6, "ωB97M-V in C-PCM": 33.9}, "energy_without_thermal_terms_by_ωB97M-V_kJ_per_mol": -44.4, "centre": "Si2", "centre's_charge": 1.19, "centre's_neighbours": [{"atoms": "Si2–Si11", "group": "SiH(Si)(Si), which leaves", "length_ang": 2.344, "bond_order": 0.93, "charge": -0.01}, {"atoms": "Si2–F1", "group": "F", "length_ang": 1.666, "bond_order": 0.56, "charge": -0.61, "hydrogen_bonds_accepted": 0, "angle_from_the_leaving_atom": 101}, {"atoms": "Si2–F3", "group": "F", "length_ang": 1.637, "bond_order": 0.62, "charge": -0.56, "hydrogen_bonds_accepted": 1, "angle_from_the_leaving_atom": 119}, {"atoms": "Si2–Si4", "group": "SiH(Si)(Si)", "length_ang": 2.344, "bond_order": 0.93, "charge": -0.01, "angle_from_the_leaving_atom": 116}, {"atoms": "Si2–F13", "group": "F", "length_ang": 2.399, "bond_order": 0.14, "charge": -0.6, "hydrogen_bonds_accepted": 2, "angle_from_the_leaving_atom": 82}]}, {"point": "intermediate 1", "what": "an adduct", "molecules": "Si₁₀H₁₄F₃⁻ + HF + 3 H₂O", "free_energy_at_25_C_kJ_per_mol": {"ωB97M-V": 5.9, "PBE0-D3(BJ)": 17.2, "r²SCAN-D4": 7.2, "LC-ωPBE-D3(BJ)": 13.5, "ωB97M-V in C-PCM": 2.3}, "energy_without_thermal_terms_by_ωB97M-V_kJ_per_mol": -72.3, "centre": "Si2", "centre's_charge": 1.24, "centre's_neighbours": [{"atoms": "Si2–Si11", "group": "SiH(Si)(Si), which leaves", "length_ang": 2.362, "bond_order": 0.9, "charge": -0.04}, {"atoms": "Si2–F1", "group": "F", "length_ang": 1.778, "bond_order": 0.43, "charge": -0.63, "hydrogen_bonds_accepted": 1, "angle_from_the_leaving_atom": 91}, {"atoms": "Si2–F3", "group": "F", "length_ang": 1.659, "bond_order": 0.59, "charge": -0.59, "hydrogen_bonds_accepted": 0, "angle_from_the_leaving_atom": 125}, {"atoms": "Si2–Si4", "group": "SiH(Si)(Si)", "length_ang": 2.354, "bond_order": 0.9, "charge": -0.02, "angle_from_the_leaving_atom": 114}, {"atoms": "Si2–F14", "group": "F", "length_ang": 1.777, "bond_order": 0.43, "charge": -0.63, "hydrogen_bonds_accepted": 1, "angle_from_the_leaving_atom": 91}]}, {"point": "held point 1", "what": "No lower saddle was found for this part, in which Si2–Si11 breaks. In its place this is the structure relaxed with Si2–Si11 held apart, from which DFT falls to the bonded side when it's let go.", "force_left_on_that_bond_eV_per_ang": 0.12, "free_energy_at_25_C_kJ_per_mol": {"ωB97M-V": 45.6, "PBE0-D3(BJ)": 59.7, "r²SCAN-D4": 47.1, "LC-ωPBE-D3(BJ)": 81.3, "ωB97M-V in C-PCM": 43.1}, "energy_without_thermal_terms_by_ωB97M-V_kJ_per_mol": -24.4, "centre": "Si2", "centre's_charge": 1.66, "centre's_neighbours": [{"atoms": "Si2–Si11", "group": "SiH(Si)(Si), which leaves", "length_ang": 3.816, "bond_order": 0.07, "charge": -0.44}, {"atoms": "Si2–F1", "group": "F", "length_ang": 1.609, "bond_order": 0.63, "charge": -0.57, "hydrogen_bonds_accepted": 0, "angle_from_the_leaving_atom": 73}, {"atoms": "Si2–F3", "group": "F", "length_ang": 1.604, "bond_order": 0.65, "charge": -0.57, "hydrogen_bonds_accepted": 0, "angle_from_the_leaving_atom": 76}, {"atoms": "Si2–Si4", "group": "SiH(Si)(Si)", "length_ang": 2.32, "bond_order": 0.93, "charge": -0.05, "angle_from_the_leaving_atom": 77}, {"atoms": "Si2–F14", "group": "F", "length_ang": 1.618, "bond_order": 0.63, "charge": -0.58, "hydrogen_bonds_accepted": 0, "angle_from_the_leaving_atom": 173}]}, {"point": "intermediate 2", "what": "an intermediate with the bond broken and a new group on the centre", "molecules": "Si₁₀H₁₄F₃⁻ + HF + 3 H₂O", "free_energy_at_25_C_kJ_per_mol": {"ωB97M-V": 39.9, "PBE0-D3(BJ)": 51.7, "r²SCAN-D4": 40.9, "LC-ωPBE-D3(BJ)": 74.0, "ωB97M-V in C-PCM": 39.2}, "energy_without_thermal_terms_by_ωB97M-V_kJ_per_mol": -27.7, "centre": "Si2", "centre's_charge": 1.66, "centre's_neighbours": [{"atoms": "Si2–Si11", "group": "SiH(Si)(Si), which leaves", "length_ang": 3.754, "bond_order": 0, "charge": -0.34}, {"atoms": "Si2–F1", "group": "F", "length_ang": 1.604, "bond_order": 0.65, "charge": -0.57, "hydrogen_bonds_accepted": 0, "angle_from_the_leaving_atom": 73}, {"atoms": "Si2–F3", "group": "F", "length_ang": 1.614, "bond_order": 0.62, "charge": -0.56, "hydrogen_bonds_accepted": 1, "angle_from_the_leaving_atom": 66}, {"atoms": "Si2–Si4", "group": "SiH(Si)(Si)", "length_ang": 2.323, "bond_order": 0.93, "charge": -0.04, "angle_from_the_leaving_atom": 86}, {"atoms": "Si2–F14", "group": "F", "length_ang": 1.616, "bond_order": 0.64, "charge": -0.58, "hydrogen_bonds_accepted": 0, "angle_from_the_leaving_atom": 164}], "imaginary_modes_counted_as_real_per_cm": ["6i"]}, {"point": "saddle 2", "what": "Between the two ends of its descents, H32 moves from F14 to Si11.", "unstable_mode_per_cm": "956i", "that_mode_mostly_changes": ["F14–H32", "Si11–H32"], "free_energy_at_25_C_kJ_per_mol": {"ωB97M-V": 43.1, "PBE0-D3(BJ)": 53.3, "r²SCAN-D4": 35.4, "LC-ωPBE-D3(BJ)": 67.2, "ωB97M-V in C-PCM": 44.3}, "energy_without_thermal_terms_by_ωB97M-V_kJ_per_mol": -13.5, "centre": "Si2", "centre's_charge": 1.66, "centre's_neighbours": [{"atoms": "Si2–Si11", "group": "SiH(Si)(Si), which leaves", "length_ang": 3.88, "bond_order": 0, "charge": -0.14}, {"atoms": "Si2–F1", "group": "F", "length_ang": 1.606, "bond_order": 0.65, "charge": -0.56, "hydrogen_bonds_accepted": 0, "angle_from_the_leaving_atom": 76}, {"atoms": "Si2–F3", "group": "F", "length_ang": 1.609, "bond_order": 0.63, "charge": -0.56, "hydrogen_bonds_accepted": 0, "angle_from_the_leaving_atom": 64}, {"atoms": "Si2–Si4", "group": "SiH(Si)(Si)", "length_ang": 2.325, "bond_order": 0.93, "charge": -0.04, "angle_from_the_leaving_atom": 84}, {"atoms": "Si2–F13", "group": "F", "length_ang": 1.616, "bond_order": 0.64, "charge": -0.57, "hydrogen_bonds_accepted": 0, "angle_from_the_leaving_atom": 165}], "other_changing_bonds": [{"atoms": "Si11–H32", "length_ang": 1.816, "bond_order": 0.58}, {"atoms": "F14–H32", "length_ang": 1.212, "bond_order": 0.34}]}, {"point": "the products' complex", "molecules": "Si₁₀H₁₅F₄⁻ + 3 H₂O", "free_energy_at_25_C_kJ_per_mol": {"ωB97M-V": -115.8, "PBE0-D3(BJ)": -85.0, "r²SCAN-D4": -107.8, "LC-ωPBE-D3(BJ)": -90.1, "ωB97M-V in C-PCM": -111.4}, "energy_without_thermal_terms_by_ωB97M-V_kJ_per_mol": -188.0, "centre": "Si2", "centre's_charge": 1.73, "centre's_neighbours": [{"atoms": "Si2–Si11", "group": "SiH₂(Si)(Si), which leaves", "length_ang": 6.681, "bond_order": 0, "charge": 0.21}, {"atoms": "Si2–F1", "group": "F", "length_ang": 1.657, "bond_order": 0.57, "charge": -0.58, "hydrogen_bonds_accepted": 1}, {"atoms": "Si2–F3", "group": "F", "length_ang": 1.706, "bond_order": 0.5, "charge": -0.65, "hydrogen_bonds_accepted": 0}, {"atoms": "Si2–Si4", "group": "SiH(Si)(Si)", "length_ang": 2.346, "bond_order": 0.86, "charge": -0.08}, {"atoms": "Si2–F13", "group": "F", "length_ang": 1.642, "bond_order": 0.6, "charge": -0.6, "hydrogen_bonds_accepted": 0}, {"atoms": "Si2–F14", "group": "F", "length_ang": 1.731, "bond_order": 0.48, "charge": -0.63, "hydrogen_bonds_accepted": 1}]}], "barrier": {"at_25_C_kJ_per_mol": {"ωB97M-V": 45.6, "PBE0-D3(BJ)": 59.7, "r²SCAN-D4": 47.1, "LC-ωPBE-D3(BJ)": 81.3, "ωB97M-V in C-PCM": 44.3}, "range_over_the_methods_kJ_per_mol": 37.0, "that_range_as_percent_of_ωB97M-V's_barrier": 81, "by_ωB97M-V_it_runs": "from the separate reactants to held point 1", "its_parts_by_ωB97M-V_kJ_per_mol": {"energy_in_a_vacuum": -125.1, "the_continuum": 100.7, "zero_point_energy": 8.2, "thermal_enthalpy": -3.4, "minus_T_times_entropy": 65.2}}, "rates": [{"celsius": 25, "barrier_by_ωB97M-V_kJ_per_mol": 45.6, "log10_of_the_rate_per_second_with_1_mol_per_L_of_etchant": {"ωB97M-V": 4.8, "PBE0-D3(BJ)": 2.3, "r²SCAN-D4": 4.5, "LC-ωPBE-D3(BJ)": -1.5, "ωB97M-V in C-PCM": 5.0}, "log10_of_the_dilute_rate_constant_from_the_separate_reactants_by_ωB97M-V_L_per_mol_s": 4.8}, {"celsius": 80, "barrier_by_ωB97M-V_kJ_per_mol": 57.6, "log10_of_the_rate_per_second_with_1_mol_per_L_of_etchant": {"ωB97M-V": 4.4, "PBE0-D3(BJ)": 2.3, "r²SCAN-D4": 4.1, "LC-ωPBE-D3(BJ)": -0.9, "ωB97M-V in C-PCM": 4.6}}], "net_reaction": {"about": "That bond's reaction with the neutral reagent, between separate molecules in the continuum with no explicit water, each at 1 mol/L but for water, which is pure. Against eight measured equilibria, ωB97M-V's net reactions are 28 kJ/mol (109%) too favourable for the four in which HF replaces a borate's OH, and 6 (47%) off on average for the rest. Against the NBS tables (Wagman et al., J. Phys. Chem. Ref. Data 11, Suppl. 2, 1982), ωB97M-V in SMD hydrates a lone HF 14 kJ/mol (43%) too weakly, and a water 4 kJ/mol (16%) too strongly, which by itself makes the side with HF too high.", "smiles": "F + F[Si]1(F)[SiH]2[SiH2][SiH]3[SiH2][SiH]([SiH2]2)[SiH2][SiH]1[SiH2]3 >> F[Si](F)(F)[SiH]1[SiH2][SiH]2[SiH2][SiH2][SiH2][SiH]([SiH2]2)[SiH2]1", "free_energy_at_25_C_kJ_per_mol": {"ωB97M-V": -110.4, "PBE0-D3(BJ)": -89.3, "r²SCAN-D4": -107.3, "LC-ωPBE-D3(BJ)": -92.9, "CCSD(T)": -105.7, "ωB97M-V in C-PCM": -110.5}, "energy_without_thermal_terms_by_ωB97M-V_kJ_per_mol": -141.5}, "other_saddles_or_held_points": {"about": "These are the structures' own B3LYP-D4 energies, with no thermal terms, above the reactants' complex. None is on the paths above.", "list": [{"between": ["the products' complex", "an intermediate with the bond broken and a new group on the centre"], "is_a_saddle": true, "energy_kJ_per_mol": 11.5, "changing_bonds_ang": ["Si–H 1.94", "O–H 1.16"]}, {"between": ["intermediate 1", "an adduct"], "is_a_saddle": true, "energy_kJ_per_mol": 20.5, "changing_bonds_ang": ["Si–F 2.26", "F–H 1.09", "O–H 1.26"]}, {"between": ["an intermediate with the bond broken and a new group on the centre", "an adduct"], "is_a_saddle": true, "energy_kJ_per_mol": 36.0, "changing_bonds_ang": ["Si–Si 3.23"]}, {"between": ["the products' complex", "an adduct"], "is_a_saddle": true, "energy_kJ_per_mol": 38.1, "changing_bonds_ang": ["Si–Si 3.32", "Si–H 2.46", "O–H 1.07", "O–H 1.41"]}, {"between": ["the products' complex", "an intermediate with the bond broken and a new group on the centre"], "is_a_saddle": true, "energy_kJ_per_mol": 38.8, "changing_bonds_ang": ["Si–H 1.92", "O–H 1.17"]}, {"between": ["intermediate 2", "an intermediate with the bond broken and a new group on the centre"], "is_a_saddle": true, "energy_kJ_per_mol": 44.2, "changing_bonds_ang": ["Si–O 2.26"]}, {"between": ["intermediate 2", "an intermediate with the bond broken and a new group on the centre"], "is_a_saddle": true, "energy_kJ_per_mol": 45.2, "changing_bonds_ang": ["Si–F 2.40", "F–H 1.15", "O–H 1.20"]}]}, "starts_in_the_search": 8611, "doubts": ["Some of these results are doubtful; see the notes after them."], "series": ["A bond on an edge of a ten-atom cage cut from silicon and capped with H, as on a (100) face, in which what changes is the centre's groups", "Si–Si bonds of a centre with F in cages cut from silicon, in which what changes is the site", "SiF₂–Si on an edge of a ten-atom cage cut from silicon and capped with H, as on a (100) face with each etchant"], "notes_on_the_results": {"doubts": ["The highest point of the climb is held point 1, and no saddle, so the barrier is only a rough one.", "The structures' own method gives a barrier 39 kJ/mol higher, so ωB97M-V's own saddle may lie elsewhere."]}, "run_times": ["search by a learned potential (OrbMol-v2) plus a model of solvation (38 atoms): 1,476 s on 32 vCPUs (AMD EPYC).", "convergence of saddles, with the descents to their ends, by B3LYP-D4 in C-PCM water, in PySCF, 10 runs (38 atoms): 978 to 5,048 s each on 32 vCPUs (AMD EPYC, Intel Xeon).", "relaxation of the lowest candidates by B3LYP-D4 in C-PCM water, in PySCF, 4 runs (38 atoms): 1,063 to 1,912 s each on 32 vCPUs (AMD EPYC, Intel Xeon).", "vibrations by B3LYP-D4 in C-PCM water, in PySCF, 16 runs (26 to 38 atoms): 917 to 2,003 s each on 32 vCPUs (AMD EPYC, Intel Xeon).", "search by a learned potential (OrbMol-v2) plus a model of solvation, 3 runs (12 to 28 atoms): 50 to 478 s each on 16 vCPUs (AMD EPYC, Intel Xeon).", "relaxation of the lowest candidates by B3LYP-D4 in C-PCM water, in PySCF, 2 runs (26 to 28 atoms): 85 to 755 s each on 16 vCPUs (AMD EPYC).", "relaxation of the lowest candidates by B3LYP-D4 in C-PCM water, in PySCF, 2 runs (2 to 12 atoms): 12 to 105 s each on 4 vCPUs (AMD EPYC).", "vibrations by B3LYP-D4 in C-PCM water, in PySCF, 2 runs (2 to 12 atoms): 7 to 189 s each on 4 vCPUs (AMD EPYC).", "search by a learned potential (OrbMol-v2) plus a model of solvation (2 atoms): 11 s on 4 vCPUs (AMD EPYC).", "def2-TZVPD single points in PySCF, in four functionals in SMD water, and in ωB97M-V also in C-PCM and a vacuum, 7 runs (38 atoms): 896 to 1,531 s each on 16 vCPUs (AMD EPYC, Intel Xeon).", "def2-TZVPD single points in PySCF, in four functionals in SMD water, and in ωB97M-V also in C-PCM and a vacuum, 2 runs (26 to 28 atoms): 649 to 840 s each on 8 vCPUs (AMD EPYC, Intel Xeon).", "def2-TZVPD single points in PySCF, in four functionals in SMD water, and in ωB97M-V also in C-PCM and a vacuum, 2 runs (2 to 12 atoms): 11 to 116 s each on 4 vCPUs (AMD EPYC, Intel Xeon)."]}